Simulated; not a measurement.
{"fragment": "SiH2CH3", "formula": "SiCH5", "covered_by": "Cl*, 14 in the cell, or 8.9 a nm²", "face": "IrSi(011)", "about": "Part of a network of reactions for the thermal atomic layer deposition of IrSi on itself. The slab was cut from the crystal at rev-vdW-DF2's lattice (a = 5.556, b = 3.295, c = 6.265 Å), and is 7.4 Å thick, with its lowest 50% of atoms held and Si outermost. In rev-vdW-DF2 it had the lowest surface energy, by only 1 to 3%, of 38 endings of 9 low-index faces that aren't polar, each in its smallest cell, at chemical potentials midway between those of the film's equilibria with its two neighbouring solids. In rev-vdW-DF2's tests of this slab with Cl, CO and an adatom, a finer k-mesh than the energies' moved an energy of adsorption by up to 0.03 eV (1.6%), and more held layers by 0.07 eV (4.1%), where the percentages are of those energies' mean size.", "method": "Plane-wave PAW DFT in our DFT code. rev-vdW-DF2 made the structures and vibrations, from starts that learned potentials proposed, and r²SCAN+rVV10, optB88-vdW and RPBE are single points on those structures. optB88-vdW is close kin to rev-vdW-DF2, so their agreement shows little. RPBE has no dispersion, so it binds large fragments too weakly, to the slab and to each other. A star marks what is adsorbed. Energies are electronic, with no zero-point energy unless they say so. PET-MAD ran with D3 dispersion. The slab is Ir48Si48, with its lowest 48 atoms held, in a cell of 1.57 nm² by 25 Å, with a dipole correction. Its k-mesh is 2×2 shifted for structures and 2×2 shifted for energies, which are extrapolated from a Gaussian smearing of 0.2 eV. Each energy had a search for lower electronic states. rev-vdW-DF2's also tested for a magnet, and the other methods have spin only where it found one. In a bond or a structure the slab's atoms are marked (s) and the layer's (l), and z is from the slab's highest atom under the layer alone. Atoms count as bonded within 1.22 times the sum of their covalent radii plus 0.1 Å, and hollows of different stacking aren't told apart. Wavenumbers are with the slab held still, so by the reduced mass the stretch of a bond to one of its atoms is too low, by up to about half where that atom is much the lighter. The layer is held still too, so the stretch of a heavy atom's bond to one of its light atoms can be several times too low. The layer's copies are spectators, and whatever the equation names is added to them. Every structure has that same count, which stay whole on the slab but are arranged anew, and its energy is taken against the layer alone, as its own search arranged it, which needn't be the lowest way. What is added can squeeze the spectators into the rest of a small cell, which can cost more than on a wide face at this coverage. Only a metal atom that is added, bare or in a complex, may bond to spectators, and not if one of its ligands is their like. Any other bond to one counts as another species, and so as another step. Whether such a layer would form, or last at a process's temperature, isn't tested here.", "the_layer_alone_in_rev-vdW-DF2": {"copies_by_their_bonds": {"Cl to 1 Si": 8, "Cl to 2 Ir": 6}}, "known_errors": ["Against 9 binding energies of H, O and small molecules on Ru, Rh and Ir, derived from measurements, the mean absolute error was 0.33 eV (29% of the mean size) in rev-vdW-DF2, 0.49 (43%) in r²SCAN+rVV10, 0.33 (29%) in optB88-vdW and 0.29 (25%) in RPBE. In rev-vdW-DF2, all of them were too strong. RPBE's error is mostly that of NH₃ and two alkanes, which it binds too weakly or not at all. In rev-vdW-DF2, 7 differences between them of over 0.2 eV (0.61 on average) were 25% off, and 100% had the right sign. So rev-vdW-DF2 missed our pass mark (0.2 eV and 25%, with differences under 50% off and 85% right in sign). Trends between faces are barely tested. No measured case had a halogen, a precursor or a large ligand, or was on Mo or a compound.", "That check is of clean faces. Among spectators only two values were checked, water's binding among O on Ru and CO's barrier to burning among O on Rh (with 0.44 of a layer, against the measured 0.5), and the mean absolute error was 0.18 eV (20% of the mean size) in rev-vdW-DF2, 0.33 (37%) in r²SCAN+rVV10, 0.18 (21%) in optB88-vdW and 0.27 (30%) in RPBE. These are too few for a pass.", "A lower arrangement may exist. A fragment that is no step's reactant has seldom had such a start.", "Of 161 random states and tops on covered faces, a search twice as long from another seed found one lower by over 0.1 eV for 29 (18%), by 1.12 eV at most, and only a higher one for 25. It found one for 1 of the 2 that had none.", "In 14 random cases with no spin in the narrower cells, VASP's r²SCAN+rVV10 gave the saddles' heights over their two ends within 0.008 eV of this program's on average (1.0% of their mean size), and 0.04 eV at worst."], "search": "The learned potential PET-MAD relaxed 64 starts, and then 48 changes to the lowest. Some were set aside, as it bonded to a spectator (22 starts); it broke up (4 starts); a spectator rose out of contact with the slab (1 start). Another learned potential relaxed the lowest again. DFT relaxed 5 of the proposed structures.", "reaction": "CH4(g) + SiH4(g) → SiH2CH3* + 1.5 H2(g)", "its_energy_eV": {"covered": {"rev-vdW-DF2": -0.88, "r²SCAN+rVV10": -1.13, "optB88-vdW": -0.68, "RPBE": 0.47, "range": "1.60 eV, 203% of their mean size (0.45 eV without RPBE)", "signs": "differ, but only by RPBE's"}, "clean": {"rev-vdW-DF2": -1.34, "r²SCAN+rVV10": -1.58, "optB88-vdW": -1.2, "RPBE": -0.58}}, "rise_from_the_clean_face_eV": {"rev-vdW-DF2": 0.46, "r²SCAN+rVV10": 0.46, "optB88-vdW": 0.52, "RPBE": 1.05, "range": "0.59 eV, 95% of their mean size (0.06 eV without RPBE)", "signs": "agree"}, "in_rev-vdW-DF2": {"bonded": "Si to 2 Ir and 1 Si; H to 1 Ir", "bonded_on_the_clean_face": "Si to 2 Ir; H to 1 Ir", "bonds_to_the_slab_Å": {"Si5–Ir(s)": [2.41, 2.5], "Si5–Si(s)": [2.83], "H6–Ir(s)": [1.67]}, "own_bonds_Å": {"C1–H2": 1.1, "C1–H3": 1.09, "C1–H4": 1.1, "C1–Si5": 1.87, "Si5–H6": 1.75, "Si5–H7": 1.5}, "bader_charge_e": 0.61, "bader_charges_e": {"C1": -0.72, "H2": 0.04, "H3": 0.05, "H4": 0.05, "Si5": 2.15, "H6": -0.3, "H7": -0.64}, "work_function_eV": {"the_layer_alone": 5.97, "with_it": 5.73}, "wavenumbers_cm-1": "127 188 204 220 265 275 487 662 706 758 807 888 1025 1222 1386 1393 1863 2113 2952 3037 3080", "to_the_nearest_spectators_Å": ["H6–Cl(l) 2.49", "H3–Cl(l) 2.69", "H6–Cl(l) 2.84"], "structure_Å": "C1 0.00 0.00 2.80; H2 0.56 -0.80 3.31; H3 0.63 0.90 2.75; H4 -0.91 0.22 3.37; Si5 -0.48 -0.68 1.12; H6 1.02 -1.57 0.93; H7 -1.25 -1.94 1.34; Ir(s) -1.04 0.49 -0.92; Ir(s) 1.09 -1.33 -0.71; Si(s) -3.06 -0.62 -0.04; Cl(l) 1.57 -3.74 2.05; Cl(l) 1.97 2.41 0.97; Cl(l) 3.31 -0.33 2.06"}, "run_times": ["a search for a fragment's layers with the learned potential PET-MAD (120 atoms): 4,595 s on 16 vCPUs (AMD EPYC).", "anneals by molecular dynamics, and relaxations with a learned potential, and not DFT (110 atoms): 106 s on one shared H100.", "relaxations with a learned potential, and not DFT, 2 runs (110 to 117 atoms): 1 s each on one shared H100.", "rev-vdW-DF2 relaxation of a slab in our DFT code, 10 runs (110 to 117 atoms): 137 to 555 s each on 16 vCPUs (AMD EPYC, Intel Xeon).", "rev-vdW-DF2 single point on a slab in our DFT code, with a search for lower electronic states, 4 runs (110 to 117 atoms): 48 to 576 s each on 16 vCPUs (AMD EPYC, Intel Xeon).", "a search for a fragment's poses with the learned potential PET-MAD (103 atoms): 279 s on 16 vCPUs (Intel Xeon).", "a search for a fragment's poses among spectators with the learned potential PET-MAD (117 atoms): 450 s on 16 vCPUs (AMD EPYC).", "r²SCAN+rVV10 single point on a slab in our DFT code, with a search for lower electronic states, 2 runs (110 to 117 atoms): 150 to 424 s each on 16 vCPUs (AMD EPYC, Intel Xeon).", "optB88-vdW single point on a slab in our DFT code, with a search for lower electronic states, 2 runs (110 to 117 atoms): 41 to 101 s each on 16 vCPUs (AMD EPYC, Intel Xeon).", "RPBE single point on a slab in our DFT code, with a search for lower electronic states, 2 runs (110 to 117 atoms): 31 to 152 s each on 16 vCPUs (AMD EPYC, Intel Xeon).", "rev-vdW-DF2 force constants of an adsorbate by finite differences in our DFT code, 2 runs (117 atoms): 474 to 747 s each on 16 vCPUs (AMD EPYC, Intel Xeon)."]}